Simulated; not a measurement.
{"formula": "Sc5In", "space_group": "Cm", "property": "orbital make-up of the electronic states", "method": {"name": "r²SCAN, with Löwdin's projections of the states", "program": "our DFT code", "known_error": "In our tests on 61 crystals, our DFT code and VASP agreed within 0.05 eV on a centre and 1 point on a share nine times in ten, but another choice of orbitals often changes a share by 10 to 60% of itself, and typically moves a centre by 0.1 eV, or by 0.3 for an early metal's d and 0.7 for a metal's p."}, "notes": ["Our DFT code projects the states on free atoms' orbitals, made orthogonal by Löwdin's method, and our own script averages over energy, so counts and shares are approximate.", "A shell's centre is the mean energy of the middle 80% of its filled states, over all its element's atoms, and its marks are the means around their 10% and 90% points. Its count includes its share of the bonds, so a formally empty shell has one too.", "Energies are from the Fermi level, and states are counted down to −17 eV. A shell may have gaps between its marks, so its centre is a mean and needn't be a level. Weight in a distant band can pull a mark far out, and the centre too.", "Densities of states are of both spins, and are converged to about 5%, except beside narrow peaks and in dips. Those at the Fermi level are averaged over about 0.1 eV, so beside a steep edge they take in its tail.", "The rest of the states lies in shells that aren't named, such as most elements' outer s, or in no orbital, as between the atoms. Most metals' empty p shells aren't projected on, so their neighbours' counts and shares take in part of that weight.", "The d shell of Sc is wide enough to take in part of the neighbours' states, so its weight in the filled states and at the Fermi level can be too high.", "These states are calculated without spin–orbit coupling, which would split In 5p.", "The remaining notes are on the crystal's structure and ground state.", "r²SCAN can give a metal moments that are too large, or that the real one lacks, and can choose the wrong order."], "caution": "The crystal's structure or ground state is in some doubt; see the notes after the results.", "structure": {"cell": {"a": 11.817, "b": 3.284, "c": 7.677, "beta": 104.51}, "sites": [["Sc", "2a", 0, 0, 0], ["Sc", "2a", 0.0374, 0, 0.6124], ["Sc", "2a", 0.3172, 0, 0.6723], ["Sc", "2a", 0.3689, 0, 0.272], ["Sc", "2a", 0.6464, 0, 0.3375], ["In", "2a", 0.7153, 0, 0.9494]], "relaxed_in": "r²SCAN", "starting_structure": "a calculated one from the Alexandria database"}, "values": {"filled_shells": {"Sc 3d": {"electrons_per_atom": 1.8, "centre_eV": -0.87, "lower_mark_eV": -2.4, "upper_mark_eV": -0.2}, "In 5s": {"electrons_per_atom": 1.3, "centre_eV": -5.65, "lower_mark_eV": -7.1, "upper_mark_eV": -2.6}, "In 5p": {"electrons_per_atom": 2.7, "centre_eV": -2.06, "lower_mark_eV": -4.7, "upper_mark_eV": -0.5}}, "states_at_the_fermi_level_per_eV_per_atom": 0.74, "mean_states_per_eV_per_atom_in_ranges_from_the_fermi_level": {"−1.5 to 0 eV": 1.09, "−0.3 to 0 eV": 1.04, "0 to 0.3 eV": 0.86, "0 to 1.5 eV": 1.25}, "shares_at_the_fermi_level_percent": {"Sc 3d": 82, "In 5p": 6, "the rest": 11}, "states_at_the_fermi_level_per_eV_per_atom_of_its_element": {"Sc 3d": 0.73, "In 5s": 0.018, "In 5p": 0.27}}, "ground_state": {"method": "r²SCAN", "program": "our DFT code", "energy_above_hull_meV_per_atom": 74, "magnetic_order": "antiferromagnetic"}, "notes_on_the_results": {"notes": ["Within 1.5 eV of the Fermi level the density of states, per eV and atom and averaged over about 0.1 eV, is highest (1.77) at +1.25 eV. Within 1.5 eV of the Fermi level it is lowest (0.72) at the lower end of that range.", "The remaining notes are on the crystal's structure and ground state.", "Another structure of this formula, one from Alexandria in space group Cmmm, lies 25 meV per atom below the crystal."]}, "run_times": {"this_property": ["Our DFT code, r²SCAN single point with density of states (12 atoms, 165 k-points, 1,080-point k-mesh for the density of states, spin-polarised): 3.4 min on 16 vCPUs (Intel Xeon)."]}}